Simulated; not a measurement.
{"formula": "Ti2Fe2Co2InGa", "space_group": "P-4m2", "property": "magnetic ordering temperature, exchange couplings and magnons", "method": {"name": "r²SCAN linear response, with a classical Monte Carlo", "program": "The DFT code and UppASD 6.0.2"}, "notes": ["The spins are turned slightly, with all the electrons free to relax, and the energy is mapped on E = −Σ J e·e over pairs of unit vectors, so a positive J favours parallel spins.", "The Curie–Weiss temperature is much rougher than an ordering temperature, and can have the wrong sign where couplings compete.", "A coupling's neighbours are the number of such pairs that an atom of its first site has, on average.", "The remaining notes are on the crystal's structure and ground state.", "r²SCAN puts the magnetic metals Cr, Fe and Co too low in energy beside many of their compounds, so one that has been made can seem unstable, most of all where that element is among its competing phases.", "r²SCAN can give a metal moments that are too large, or that the real one lacks, and can choose the wrong order."], "caution": "Some of these results are doubtful; see the notes after them.", "values": {"neel_temperature_K": 698, "mean_field_temperature_K": 847, "curie_weiss_temperature_K": -67, "model_keeps_the_order": true, "magnon_bandwidth_meV": 627, "fastest_magnon_speed_km_per_s": 95, "mean_spins_with_what_they_induce_μB": {"Fe": 1.5, "Co": 0.76}, "chief_couplings": [{"pair": "Fe–Co", "distance_Å": 2.8, "neighbours": 1, "spins": "opposed", "J_meV": 4.7}, {"pair": "Fe–Co", "distance_Å": 3.02, "neighbours": 4, "spins": "parallel", "J_meV": 26.1}, {"pair": "Fe–Co", "distance_Å": 3.09, "neighbours": 1, "spins": "opposed", "J_meV": 4.6}, {"pair": "Fe–Co", "distance_Å": 5.11, "neighbours": 2, "spins": "opposed", "J_meV": -7.5}, {"pair": "Fe–Co", "distance_Å": 5.11, "neighbours": 2, "spins": "opposed", "J_meV": -1.3}, {"pair": "Fe–Co", "distance_Å": 5.27, "neighbours": 2, "spins": "opposed", "J_meV": -8.8}, {"pair": "Fe–Co", "distance_Å": 5.27, "neighbours": 2, "spins": "opposed", "J_meV": -1.5}, {"pair": "Co–Co", "distance_Å": 4.11, "neighbours": 4, "spins": "opposed", "J_meV": -9.0}, {"pair": "Co–Co", "distance_Å": 4.33, "neighbours": 4, "spins": "opposed", "J_meV": -7.3}, {"pair": "Fe–Fe", "distance_Å": 4.12, "neighbours": 4, "spins": "opposed", "J_meV": -13.5}, {"pair": "Fe–Fe", "distance_Å": 4.31, "neighbours": 4, "spins": "opposed", "J_meV": -14.8}]}, "structure": {"cell": {"a": 4.274, "c": 5.884}, "sites": [["Ti", "1a", 0, 0, 0], ["Ti", "1c", 0.5, 0.5, 0.5], ["Fe", "2g", 0, 0.5, 0.2617], ["Co", "2g", 0, 0.5, 0.7367], ["In", "1b", 0.5, 0.5, 0], ["Ga", "1d", 0, 0, 0.5]], "relaxed_in": "r²SCAN", "starting_structure": "a calculated one from the Open Quantum Materials Database"}, "ground_state": {"method": "r²SCAN", "program": "dft", "energy_above_hull_meV_per_atom": 137, "magnetic_order": "antiferromagnetic"}, "notes_on_the_results": {"notes": ["In this calculation it is a metal.", "All of one atom's couplings add up to: Fe +249, Co +179 meV. In such a sum each counts as positive where it favours this order. The model fades them out between 12 and 24 Å, and each sum is of the faded ones, though the chief couplings are given whole. In the model, parallel spins lie 105 meV per spin above this order, with the structure held.", "In the model this order is stable against every small turn, so no spiral, canting or other order lies lower.", "Pairs with the small moments of Co carry 72% of the couplings. Such moments change their size as they turn, which the model leaves out, so the temperatures are rough.", "The magnons are from linear spin-wave theory without anisotropy. The higher magnons would be broadened by the electrons' spin flips.", "The response is on a k-mesh of 864 points, with a smearing of 0.1 eV.", "A metal's distant couplings converge slowly. In our test on 142 metals of up to 16 atoms, by the force theorem, a k-mesh 1.5 times as fine, with the couplings faded out by 36 Å, changed the mean-field temperature by a median 1%. It changed those stiffnesses and magnon speeds that we would give as values by a median 3%, and one in ten by over 14%, and it reversed the order's stability against small turns in 9 of the metals."]}, "run_times": {"this_property": ["r²SCAN single point (8 atoms, 150 k-points, spin-polarised, light settings): 20 s on 4 vCPUs (Intel Xeon).", "r²SCAN single point with exchange couplings (8 atoms, 864 k-points, spin-polarised): 29 min on 8 vCPUs (Intel Xeon).", "UppASD, classical Heisenberg Monte Carlo temperature scan with the model's ground state and spin waves (4 spins and 4,264 couplings per cell, supercells of some thousands of spins): 7.6 min on 4 vCPUs (AMD EPYC).", "Together these used 4.4 vCPU-hours."]}}